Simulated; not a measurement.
{"formula": "C16H11F3O", "space_group": "P-1", "property": "Bader charges", "method": {"name": "r²SCAN+rVV10, with Bader's analysis of the density", "program": "our DFT code", "known_error": "In our tests on over 100 crystals, our DFT code's and VASP's mean charges of an element differed by 0.01 e in the median, and by about 0.3 e at most, in perchlorates, where our DFT code's match a calculation with all the electrons."}, "notes": ["Sites are numbered by element in the order of the structure's list, and are given only where an element's atoms differ by 0.05 e or more.", "A Bader charge is not an oxidation state: in a salt it's usually smaller, and in an alloy it also counts how the atoms share the space.", "Our own script averages the atoms' charges, and gives any maximum of the density on a bond between two like atoms of a non-metal or metalloid to those atoms.", "The remaining notes are on the crystal's structure and ground state.", "In a crystal of molecules, the gap in r²SCAN+rVV10 was typically 35 to 45% narrower than by G₀W₀ in our tests."], "structure": {"cell": {"a": 5.79, "b": 7.07, "c": 14.706, "alpha": 95.9, "beta": 94.68, "gamma": 92.54}, "sites": [["C", "2i", 0.0319, 0.1224, 0.1726], ["C", "2i", 0.0889, 0.8079, 0.6486], ["C", "2i", 0.1216, 0.1134, 0.3355], ["C", "2i", 0.1799, 0.0789, 0.2454], ["C", "2i", 0.1627, 0.7704, 0.5536], ["C", "2i", 0.1827, 0.8007, 0.8117], ["C", "2i", 0.2159, 0.5939, 0.2467], ["C", "2i", 0.2406, 0.7668, 0.7211], ["C", "2i", 0.2482, 0.6238, 0.1565], ["C", "2i", 0.317, 0.7569, 0.974], ["C", "2i", 0.354, 0.2687, 0.7961], ["C", "2i", 0.3506, 0.7599, 0.8847], ["C", "2i", 0.3954, 0.6365, 0.3155], ["C", "2i", 0.3889, 0.2939, 0.706], ["C", "2i", 0.4648, 0.6927, 0.1345], ["C", "2i", 0.4864, 0.2762, 0.9606], ["H", "2i", 0.0813, 0.0956, 0.1031], ["H", "2i", 0.0494, 0.5378, 0.2635], ["H", "2i", 0.1064, 0.5903, 0.1036], ["H", "2i", 0.148, 0.7777, 0.9991], ["H", "2i", 0.238, 0.0784, 0.3921], ["H", "2i", 0.1872, 0.2168, 0.8144], ["H", "2i", 0.2486, 0.2612, 0.6525], ["H", "2i", 0.3423, 0.0152, 0.2326], ["H", "2i", 0.3685, 0.6138, 0.3857], ["H", "2i", 0.4047, 0.706, 0.708], ["H", "2i", 0.4775, 0.272, 0.1353], ["O", "2i", 0.2853, 0.2747, 0.9824], ["F", "2i", 0.0084, 0.2116, 0.5119], ["F", "2i", 0.2393, 0.593, 0.5376], ["F", "2i", 0.3408, 0.8912, 0.5387]], "relaxed_in": "r²SCAN+rVV10", "starting_structure": "a measured one from the Crystallography Open Database"}, "values": {"mean_charges_e": {"C": 0.15, "H": 0.08, "O": -1.19, "F": -0.68}, "charges_of_unlike_sites_e": {"C1": -0.03, "C2": -0.01, "C3": -0.02, "C4": -0.02, "C5": 1.82, "C6": 0.01, "C7": -0.04, "C8": -0.04, "C9": -0.05, "C10": -0.04, "C11": -0.05, "C12": -0.05, "C13": -0.05, "C14": -0.04, "C15": -0.05, "C16": 1.0}, "mean_basin_volumes_Å3": {"C": 10.2, "H": 6.1, "O": 18.3, "F": 15.3}}, "ground_state": {"method": "r²SCAN+rVV10", "program": "our DFT code", "energy_above_hull_meV_per_atom": 227, "magnetic_order": "none"}, "notes_on_the_results": {"notes": ["The remaining notes are on the crystal's structure and ground state.", "Its volume ends 5% smaller than in the measured structure from which it began. The calculation leaves out thermal and zero-point expansion."]}, "run_times": {"this_property": ["Our DFT code, r²SCAN+rVV10 single point with Bader charges (62 atoms, 80 k-points): 41 s on 16 vCPUs (Intel Xeon)."]}}